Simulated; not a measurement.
{"formula": "BaSr2F8", "space_group": "Cm", "property": "refractive index and optical absorption", "method": {"name": "r²SCAN by independent particles, moved to HSE06's gap, without excitons, local fields, phonons or spin–orbit coupling", "program": "dft", "known_error": "We have no test on magnets, and in our tests on 54 other crystals with direct gaps over 1.2 eV, it missed the refractive index measured below the gap by 3% on average."}, "notes": ["The onsets share the error of HSE06's gap. We have no test on such magnets, and in our tests on 44 magnetic insulators of 3d metals HSE06 missed the measured gap by 0.7 eV on average.", "Coordinates of k are in the reciprocal axes of the conventional cell.", "The remaining notes are on the crystal's structure and ground state.", "Where the moments lie on non-metals, the gap in r²SCAN can be far narrower than a hybrid functional's.", "r²SCAN can choose the wrong magnetic order, or give one to a crystal that really has none."], "caution": "Some of these results are doubtful; see the notes after them.", "values": {"refractive_index_at_long_wavelengths": 1.6, "electronic_permittivity": 2.55, "refractive_index_at_589_nm": 1.65, "refractive_index_at_589_nm_by_polarisation": {"at 45° from a": 1.49, "along b": 1.71, "at 39° from c": 1.75}, "birefringence_at_long_wavelengths": 0.201, "birefringence_at_589_nm": 0.257, "abbe_number": 11, "onset_of_direct_absorption_at_1_per_μm_eV": 3.11, "onset_above_band_gap_eV": 0.04, "onset_of_direct_absorption_at_10_per_μm_eV": 3.42, "direct_absorption_at_589_nm_per_μm": 0, "efficiency_of_an_ideal_solar_cell_0.5_μm_thick_by_direct_absorption_percent": 3.3}, "structure": {"cell": {"a": 7.484, "b": 11.057, "c": 4.269, "beta": 95.5}, "sites": [["Ba", "2a", 0, 0, 0], ["Sr", "4b", 0.0413, 0.316, 0.4927], ["F", "2a", 0.4524, 0, 0.1429], ["F", "2a", 0.6298, 0, 0.838], ["F", "4b", 0.0985, 0.2299, 0.0045], ["F", "4b", 0.2333, 0.0885, 0.5423], ["F", "4b", 0.3563, 0.3666, 0.479]], "relaxed_in": "r²SCAN", "starting_structure": "a calculated one from the Alexandria database"}, "ground_state": {"method": "r²SCAN", "program": "dft", "energy_above_hull_meV_per_atom": 71, "magnetic_order": "ferromagnetic", "kind_of_order_is_decided_in_this_method": false}, "notes_on_the_results": {"notes": ["Every transition is moved up by 1.74 eV, which makes the least direct gap 3.11 eV, as in HSE06. The band gap in HSE06 is 3.07 eV, and without phonons nothing is absorbed between the two.", "The transition across r²SCAN's least direct gap, at a point near k = (0.22, 1, 0.03), is forbidden or nearly so: its Kane energy 2|p|²/m is under 0.01 eV. No transition at that point up to 3.0 eV higher has a mean Kane energy of 1 eV.", "The polarisations' onsets lie close together: their spread, from where one reaches 1 per μm to where all do, is 0.03 eV.", "Up to 10 eV, the mean ε₂, smoothed by 0.1 eV, has peaks of 1.7 at 3.7 eV, 1.9 at 5.3 eV and 2.1 at 5.6 eV.", "Sunlight (AM1.5G) offers 1.5 mA/cm² above the band gap of 3.07 eV, of which a film 500 nm thick on a mirror, with no reflection at its front, absorbs 1.3. With only the radiative loss of a perfect absorber with that gap, a film's efficiency would be 3.3%. That is as uncertain as the absorption near the edge.", "The shift exceeds the gap that it corrects, so the strength of the absorption near the edge is uncertain. Where that absorption is strong, the index is uncertain too, even at long wavelengths. In a magnet one shift for all transitions is crude, and those within an ion's own shell, which colour many such crystals, are missing.", "The remaining notes are on the crystal's structure and ground state.", "The magnetic order is undecided, since the lowest states are too close to rank with confidence."]}, "run_times": {"this_property": ["HSE06 single point with band energies (11 atoms, 45 k-points, bands at 9 k-points, spin-polarised): 36 s on 16 vCPUs (AMD EPYC).", "r²SCAN single point with independent-particle optics (11 atoms, 240 k-points, 120-point k-mesh for the optics, 96 bands, k·p interpolation between the k-points, spin-polarised): 44 s on 16 vCPUs (AMD EPYC).", "r²SCAN single point with independent-particle optics (11 atoms, 240 k-points, 1 k-point for the optics, 31 empty bands, spin-polarised): 39 s on 16 vCPUs (AMD EPYC).", "Together these used 32 vCPU-minutes."]}}